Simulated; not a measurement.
{"formula": "LaZnIn2", "space_group": "Cmcm", "property": "plasma frequency and Fermi velocity", "method": {"name": "r²SCAN", "program": "The DFT code and BoltzTraP2 26.3.1", "known_error": "In our tests on 28 metals, its plasma frequencies missed the measured ones by 13% in the median and were mostly too high, most of all in the magnets Fe and FeSn, at 1.7 and 2.6 times the measured."}, "notes": ["BoltzTraP2 interpolated the bands from 4560 irreducible k-points. The sums over the Fermi surface are at 300 K, without spin–orbit coupling. The plasma frequency is Drude's, unscreened. All electrons are taken to have one mean free path λ, which isn't calculated. Correlations that make electrons heavier are left out."], "values": {"plasma_frequency_eV": 2.45, "rms_fermi_velocity_1e5_m_per_s": 4.16, "resistivity_times_mean_free_path_1e-16_ohm_m2": 38.1, "lowest_plasma_frequency_eV": 2.15, "highest_plasma_frequency_eV": 2.64, "resistivity_times_mean_free_path_along_best_axis_1e-16_ohm_m2": 34.6, "resistivity_times_mean_free_path_along_worst_axis_1e-16_ohm_m2": 47.0}, "structure": {"cell": {"a": 4.696, "b": 17.526, "c": 9.706}, "sites": [["La", "4a", 0, 0, 0], ["La", "4c", 0, 0.1954, 0.25], ["Zn", "8f", 0, 0.3544, 0.5263], ["In", "4c", 0, 0.3978, 0.25], ["In", "4c", 0, 0.5566, 0.25], ["In", "8f", 0, 0.1929, 0.5948]], "relaxed_in": "r²SCAN", "starting_structure": "a calculated one from the Alexandria database"}, "ground_state": {"method": "r²SCAN", "program": "dft", "energy_above_hull_meV_per_atom": 28, "magnetic_order": "none"}, "notes_on_the_results": {"notes": ["The plasma frequency is 2.64 eV along a, 2.52 along c and 2.15 along b, with a root mean square of 2.45. On their own k-mesh, these sums have 0.33 states per eV and atom at the Fermi level.", "The resistivity times λ is 34.6 × 10⁻¹⁶ Ω m² along c, 34.9 along a and 47.0 along b, with a harmonic mean of 38.1."]}, "run_times": {"this_property": ["r²SCAN single point with band energies, 13 runs (16 atoms, 108 k-points): from 14 s (bands at 52 k-points) to 2.4 min (bands at 1,520 k-points) on 16 vCPUs, summing to 15 min.", "BoltzTraP2, band interpolation and Boltzmann transport, 5 runs (16 atoms): from 2 s (8 bands, 52 irreducible k-points) to 15 s (8 bands, 1,680 irreducible k-points) on 4 vCPUs (AMD EPYC), summing to 27 s.", "BoltzTraP2, band interpolation and Boltzmann transport (16 atoms, 8 bands, 4,560 irreducible k-points): 65 s on 32 vCPUs (Intel Xeon).", "Together these used 4.6 vCPU-hours."]}}